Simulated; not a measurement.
{"formula": "HfS2", "space_group": "R-3m", "property": "vacancy", "of": {"defect": "S vacancy", "charge": 0}, "method": {"name": "r²SCAN+rVV10 supercell, relaxed in a fixed cell", "program": "dft", "known_error": "In 25 pure metals the vacancy's energy was 0.3 eV from the measured one on average and up to 1.1 eV off, and five vacancies other than O's in compounds with a gap were 0.2 to 1.1 eV too low; no alloy or metallic compound was checked, and of magnetic compounds only two oxides, whose O vacancies were 0.3 and 0.9 eV too high."}, "notes": ["It is in a supercell of 75 atoms that repeats every 12.1 Å.", "In the compound the chemical potential of S is at most its element's, and wherever it is lower, the vacancy costs less by as much.", "This functional tends to spread electrons that may really be localised, with a distortion and a deep level, and no starting structure was made to localise one.", "Only the neutral defect was calculated, though in a crystal with a gap a charged one may cost less.", "The values leave out spin–orbit coupling.", "The remaining notes are on the crystal's structure and ground state.", "The gap in r²SCAN+rVV10 is typically 20 to 30% too narrow, by our tests."], "caution": "Some of these results are doubtful; see the notes after them.", "values": {"formation_energy_with_its_atom_put_in_its_element_eV": 3.77, "the_same_with_no_atom_moved_eV": 4.62, "element_as": "orthorhombic S₈ (space group Fddd)", "change_of_net_moment_muB": 0.0}, "structure": {"cell": {"a": 3.633, "c": 18.021}, "sites": [["Hf", "3a", 0, 0, 0], ["S", "6c", 0, 0, 0.2536]], "relaxed_in": "r²SCAN+rVV10", "starting_structure": "a calculated one from the Alexandria database"}, "ground_state": {"method": "r²SCAN+rVV10", "program": "dft", "energy_above_hull_meV_per_atom": 7, "magnetic_order": "none"}, "notes_on_the_results": {"notes": ["Relaxing moves the nearest atoms: 3 Hf by 0.38 Å outwards on average.", "The crystal's gap in r²SCAN+rVV10 is 1.26 eV, and the vacancy leaves 2.0 electrons in the conduction band or near it. Electrons or holes crowd the band of so small a cell, and an estimate of that, 0.19 eV, has been taken off the energy. Even so, the vacancy's energy can lie 0.5 eV from a lone one's.", "A learned potential (PET-OMat) gave DFT its first guess, and found no other low minimum by pushing the atoms around this vacancy. From the undistorted crystal, DFT reached the same energy.", "The remaining notes are on the crystal's structure and ground state.", "The crystal lies 7 meV per atom above another structure of this formula, in space group P-3m1."]}, "run_times": {"this_property": ["The learned potential PET-OMat, relaxations of a supercell with a vacancy (74 atoms, 1 defect position): 46 s on 16 vCPUs (AMD EPYC).", "r²SCAN+rVV10 relaxation in a fixed cell, 3 runs (4 k-points): from 22 s (74 atoms, 4 steps) to 48 s (74 atoms, 8 steps) on 16 vCPUs (AMD EPYC), summing to 1.8 min.", "r²SCAN+rVV10 single point, 6 runs (74 atoms): from 19 s (4 k-points) to 94 s (3×3×3 k-mesh) on 16 vCPUs, summing to 5.0 min.", "r²SCAN+rVV10 single point, 2 runs (3 atoms): 4 s (675 k-points) and 4 s (100 k-points) on 4 vCPUs (AMD EPYC).", "Together these used 2.0 vCPU-hours.", "Its runs, timed or not, include those on the perfect crystal, but not any shared ones behind its element's energy."]}}